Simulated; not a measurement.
{"formula": "Nd3Sb5O12", "space_group": "I-43m", "property": "Bader charges", "method": {"name": "r²SCAN, with Bader's analysis of the density", "program": "our DFT code", "known_error": "In our tests on ten compounds of lanthanides with 4f in the core, our DFT code's charge on the lanthanide was 0.03 to 0.08 e higher than VASP's, and no other element's differed by more."}, "notes": ["A Bader charge is not an oxidation state: in a salt it's usually smaller, and in an alloy it also counts how the atoms share the space.", "Our own script averages the atoms' charges, and gives any maximum of the density on a bond between two like atoms of a non-metal or metalloid to those atoms.", "The values leave out spin–orbit coupling.", "The remaining notes are on the crystal's structure and ground state.", "Nd is calculated as trivalent, with its 4f electrons held in the core, so their moment and levels are left out. Its PAW file is pslibrary's, regenerated with an added f projector that was set by agreement with VASP.", "The gap in r²SCAN is usually too narrow, but the 4f levels that are left out, above all Pr's and Tb's, can really lie inside a wide gap, and make the real one narrower still.", "The ground state's values with spin–orbit coupling are our DFT code's without it, plus the changes that VASP finds in r²SCAN, since our DFT code can't add it with our PAW files that hold 4f electrons in the core."], "values": {"mean_charges_e": {"Nd": 2.26, "Sb": 1.89, "O": -1.35}, "mean_basin_volumes_Å3": {"Nd": 16.4, "Sb": 22.7, "O": 14.5}}, "structure": {"cell": {"a": 11.048}, "sites": [["Nd", "12d", 0.25, 0.5, 0], ["Sb", "8c", 0.2465, 0.2465, 0.2465], ["Sb", "12e", 0.2803, 0, 0], ["O", "24g", 0.0977, 0.0977, 0.391], ["O", "24g", 0.1383, 0.1383, 0.6658]], "relaxed_in": "r²SCAN", "starting_structure": "a calculated one from the Materials Project"}, "ground_state": {"method": "r²SCAN", "program": "our DFT code", "energy_above_hull_meV_per_atom": 0, "magnetic_order_without_4f_moments": "none"}, "run_times": {"this_property": ["Our DFT code, r²SCAN single point with Bader charges (40 atoms, 4×4×4 k-mesh): 76 s on 4 vCPUs (AMD EPYC)."]}}